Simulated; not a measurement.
{"title": "On amorphous HfF₄, one Hf atom takes 3 acac in exchange for the surface's halide", "sort": "ligand exchange", "process": "A model of a step in thermal atomic layer etching. Materials and reagents are varied systematically, so this pair needn't be a known or workable etch.", "surface": "amorphous HfF₄. The reacting atom is one of the top Hf atoms, chosen for its low coordination. It starts with 6 F as neighbours, of which 2 F are terminal.", "notation": "Each energy is that of its equation's right side less the left, so it's negative where energy is released. What isn't in square brackets is a gas. acac is acetylacetonate.", "series": [{"series": "On fluorides and fluorinated surfaces, a metal atom takes 3 acac in exchange for the surface's halide", "what_changes": "the surface", "here": "amorphous HfF₄"}, {"series": "On surfaces of HfF₄, a metal atom takes 3 acac in exchange for the surface's halide", "what_changes": "the face or the site", "here": "amorphous HfF₄"}, {"series": "On amorphous HfF₄, one Hf atom takes 3 of an anionic ligand in exchange for the surface's halide", "what_changes": "the ligand", "here": "acac"}, {"series": "On amorphous HfF₄, one Hf atom takes one acac after another", "what_changes": "their number", "here": 3}], "method": {"slab": "The slab is the lowest of 16 melts that were quenched within about 25 ps by the learned potential PET-MAD with D3(BJ). Both its sides were relaxed in r²SCAN+rVV10 before its lowest atoms were held. For this record DFT relaxed all but the 41 held atoms of the slab's 105 (Hf₂₁F₈₄), in a periodic cell of 11.80 by 11.80 Å at 90° (1.39 nm²) that is 30 Å high.", "dft": "Plane-wave PAW DFT in our DFT code, with a cutoff of 570 eV (around which the plane waves fade out), the Γ point alone, Gaussian smearing of 0.02 eV and a dipole correction. Each gas is one molecule in a box, at the same cutoff. Structures were converged on r²SCAN+rVV10's own forces, to 0.03 eV/Å unless a doubt says otherwise, by our optimiser, in which a learned potential only chooses the next point. Each energy is then a single point with a search for lower electronic states, magnetic ones included. The values in HSE06-D3(BJ), rev-vdW-DF2, RPBE and ωB97M-V are such single points on r²SCAN+rVV10's structures, and not those methods' own minima or saddles. RPBE has no dispersion term, so can put a state that dispersion binds, as it does a large adsorbed molecule, far too high.", "search": "Each changed surface was searched with the potential PET-MAD-S 1.6, learned from r²SCAN without spin, with D3(BJ) added, in 480 to 528 relaxations from random starts, short hot dynamics, ligands placed anew and hops of anions. Only forms in which every ligand is whole and bonded to the reacting atom, and no other metal atom has moved by over 1.6 Å, were counted. Those counts include a deeper search, from new starts and with more moves of anions, for the surface with 2 acac on its Hf atom and 2 F fewer, the surface with 3 acac on its Hf atom and 3 F fewer and the surface without its Hf atom and 4 F. Molecules' shapes and spins were searched with the learned potential OrbMol-v2. DFT relaxed the lowest one or few of each, and its own lowest is given. A lower form may exist."}, "known_errors": ["This sort missed our check against the temperatures at which chlorosilanes and TiCl₄ begin to etch fluoride powders, which tests only an order. Over 17 cases, the energy of an atom's whole removal from one flat face in r²SCAN+rVV10 put 28 of 38 like pairs (74%) in the measured order, where the mark was 75% and chance gives 50%. Those cases rest on seven slabs, and no other ligand or sort of surface was tested.", "A search with twice the effort and another seed led DFT to a form of one of the changed surfaces over 0.1 eV lower in 11 of 46 repeated cases (by up to 1.33 eV). Those repeats were made without any deeper search. On halides, slabs with 1.5 to 2.1 times the atoms changed 12 cases' energies by 0.076 eV on average (2.1% of their mean size), and by at most 0.22. VASP, on the same structures and where it found the same total moments, changed 26 cases' energies by 0.035 eV on average (1.3% of their mean size), and by at most 0.18. A finer k-mesh changed 24 cases' energies by 0.007 eV on average (0.2% of their mean size), and by at most 0.08.", "With two or more ligands on the atom, one search alone can miss a far lower form. ", "Molecules and crystals passed our check of the changes between like cases, against measured or tabulated enthalpies, which include the vibrations that these energies lack. r²SCAN+rVV10's mean errors, with their shares of the enthalpies' mean size, were 0.17 eV (5%) for 19 sublimations of halides, 0.10 eV (9%) for 13 gaseous dimers and adducts, 0.31 eV (33%) for 9 gas reactions that each exchange two to four F for Cl (half of it from InF₃ alone) and 0.33 eV (35%) for 4 reactions that form gaseous acetylacetonates. In the first two groups its values mostly lie above the enthalpies. On r²SCAN+rVV10's structures the four shares were 4, 8, 50 and 52% in HSE06-D3(BJ); 11, 10, 39 and 46% in rev-vdW-DF2; 43, 42, 41 and 53% in RPBE; 4, 5, 35 and 24% in ωB97M-V.", "Energies are electronic ones, extrapolated to no smearing, with no zero-point, thermal or entropy terms and no spin–orbit coupling. They hold for this slab and coverage, and the slab's size wasn't varied for this case.", "These are differences between minima. No barrier was calculated, nor any decomposition of the ligands, and each gas is the one written molecule, though some would condense or form larger ones."], "doubts": ["An amorphous surface has many unlike sites, and this is one site of one small model.", "Some of these results are doubtful; see the notes after them."], "values": [{"quantity": "energy to take up the last ligand from its acid", "definition": "[the surface with 2 acac on its Hf atom and 2 F fewer] + Hacac → [the surface with 3 acac on its Hf atom and 3 F fewer] + HF", "eV": {"r²SCAN+rVV10": 0.42, "HSE06-D3(BJ)": 0.41, "rev-vdW-DF2": 0.53, "RPBE": 1.51, "ωB97M-V": 0.24}, "agreement": "The 4 methods with dispersion agree on the sign, and span 0.29 eV, or 69% of r²SCAN+rVV10's value. RPBE, without dispersion, has the same sign as r²SCAN+rVV10."}, {"quantity": "energy for the atom to leave with its ligands", "definition": "[the surface with 3 acac on its Hf atom and 3 F fewer] → [the surface without its Hf atom and 4 F] + HfF(acac)₃", "eV": {"r²SCAN+rVV10": 3.47, "HSE06-D3(BJ)": 3.28, "rev-vdW-DF2": 2.57, "ωB97M-V": 3.75}}, {"quantity": "energy for the atom to leave as its plain halide", "definition": "[the starting surface] → [the surface without its Hf atom and 4 F] + HfF₄", "eV": {"r²SCAN+rVV10": 3.0, "HSE06-D3(BJ)": 2.72, "rev-vdW-DF2": 2.23, "ωB97M-V": 3.05}}, {"quantity": "energy of the whole removal from this site", "definition": "[the starting surface] + 3 Hacac → [the surface without its Hf atom and 4 F] + HfF(acac)₃ + 3 HF", "eV": {"r²SCAN+rVV10": 2.68, "HSE06-D3(BJ)": 2.48, "rev-vdW-DF2": 2.24, "RPBE": 1.69, "ωB97M-V": 2.49}, "agreement": "The 4 methods with dispersion agree on the sign, and span 0.44 eV, or 16% of r²SCAN+rVV10's value. RPBE, without dispersion, has the same sign as r²SCAN+rVV10."}, {"quantity": "energy to take up the last ligand from another reagent", "definition": "[the surface with 2 acac on its Hf atom and 2 F fewer] + Sn(acac)₂ → [the surface with 3 acac on its Hf atom and 3 F fewer] + SnF(acac)", "eV": {"r²SCAN+rVV10": 0.2, "HSE06-D3(BJ)": 0.18, "rev-vdW-DF2": 0.27, "RPBE": 0.94, "ωB97M-V": 0.1}, "agreement": "The 4 methods with dispersion agree on the sign, and span 0.17 eV, or 85% of r²SCAN+rVV10's value. RPBE, without dispersion, has the same sign as r²SCAN+rVV10."}, {"quantity": "energy of the whole removal from this site by that reagent", "definition": "[the starting surface] + 3 Sn(acac)₂ → [the surface without its Hf atom and 4 F] + HfF(acac)₃ + 3 SnF(acac)", "eV": {"r²SCAN+rVV10": 2.0, "HSE06-D3(BJ)": 1.8, "rev-vdW-DF2": 1.45, "RPBE": -0.01, "ωB97M-V": 2.05}, "agreement": "The 4 methods with dispersion agree on the sign, and span 0.60 eV, or 30% of r²SCAN+rVV10's value."}], "notes": ["In the search for the surface with 2 acac on its Hf atom and 2 F fewer, the learned potential met a form 0.16 eV below its own lowest, in which a ligand was no longer bonded to the reacting atom, and which DFT didn't calculate. That form was passed over, so the state may be metastable.", "In the search for the surface with 3 acac on its Hf atom and 3 F fewer, the learned potential met a form 0.39 eV below its own lowest, in which a ligand was no longer bonded to the reacting atom, and which DFT didn't calculate. That form was passed over, so the state may be metastable.", "With 3 acac, 2 of the surface's own F have gone to new sites, and that state's energy includes this, on which the methods can differ much."], "states": {"about": "All of these are r²SCAN+rVV10's, unless a key names another method. An atom's number is its place in the cell, and a bonded neighbour is any atom within about 1.3 times the sum of the covalent radii. A slab's gap and edges are those of the whole thin slab at its k-points, surface states and underside included, so they aren't the material's own. Where a molecule has no bound empty level, its LUMO is a state of its box. The dipole is the whole cell's, and is positive where its positive end is on top. Numbers differ from state to state. Positions are those of the reacting atom, its ligands and their bonded neighbours, or of the atoms around a vacancy, with the vacuum along +z.", "each": [{"state": "the starting surface", "formula": "Hf₂₁F₈₄", "bonded_neighbours_Å": {"Hf101": "F58 1.88, F29 1.88, F81 2.06, F43 2.08, F40 2.08, F64 2.14"}, "bonds_that_tie_it_to_the_surface_Å": {"Hf101": [2.06, 2.08, 2.08, 2.14]}, "bader_charges_e": {"Hf101": 2.89}, "gap_eV": {"r²SCAN+rVV10": 6.51, "HSE06-D3(BJ)": 8.09}, "band_edges_from_the_vacuum_eV": {"r²SCAN+rVV10": {"highest_filled": -10.42, "lowest_empty": -3.9}, "HSE06-D3(BJ)": {"highest_filled": -11.54, "lowest_empty": -3.45}}, "dipole_e_Å": 0.31, "positions_Å": "F29 11.54 6.23 16.30; F40 10.16 8.56 15.70; F43 10.86 7.35 13.63; F58 8.60 5.91 16.45; F64 8.46 6.97 13.86; F81 10.44 4.86 14.20; Hf101 9.96 6.53 15.32"}, {"state": "the surface with 2 acac on its Hf atom and 2 F fewer", "formula": "Hf₂₁C₁₀H₁₄O₄F₈₂", "other_starts_relaxed_by_dft_lie_higher_by_eV": [0.31, 0.31, 0.41], "bonded_neighbours_Å": {"Hf99": "O104 2.03, O118 2.05, O124 2.09, O110 2.13, F62 2.13, F56 2.14, F79 2.19"}, "bonds_that_tie_it_to_the_surface_Å": {"Hf99": [2.13, 2.14, 2.19]}, "ligands'_bonds_to_metal_atoms_Å": ["acac: O104–Hf99 2.03, O110–Hf99 2.13", "acac: O118–Hf99 2.05, O124–Hf99 2.09"], "rise_from_its_starting_place_Å": 0.37, "bader_charges_e": {"Hf99": 2.84, "O104": -1.24, "O110": -1.23, "O118": -1.24, "O124": -1.23, "sum over the ligands": -1.12}, "gap_eV": {"r²SCAN+rVV10": 3.61, "HSE06-D3(BJ)": 4.45}, "dipole_e_Å": 1.58}, {"state": "the surface with 3 acac on its Hf atom and 3 F fewer", "formula": "Hf₂₁C₁₅H₂₁O₆F₈₁", "other_starts_relaxed_by_dft_lie_higher_by_eV": [0.15, 0.31, 0.43, 0.47, 0.62, 0.64], "bonded_neighbours_Å": {"Hf98": "O103 2.08, O131 2.12, O117 2.12, O109 2.13, O137 2.17, F56 2.13, F29 2.22, F62 2.36"}, "bonds_that_tie_it_to_the_surface_Å": {"Hf98": [2.13, 2.22, 2.36]}, "ligands'_bonds_to_metal_atoms_Å": ["acac: O103–Hf98 2.08, O109–Hf98 2.13", "acac: O117–Hf98 2.12, O123–Hf96 1.97", "acac: O131–Hf98 2.12, O137–Hf98 2.17"], "rise_from_its_starting_place_Å": 0.59, "bader_charges_e": {"Hf98": 2.85, "O103": -1.23, "O109": -1.23, "O117": -1.25, "O123": -1.26, "O131": -1.24, "O137": -1.25, "sum over the ligands": -1.8}, "gap_eV": {"r²SCAN+rVV10": 3.02, "HSE06-D3(BJ)": 3.86}, "band_edges_from_the_vacuum_eV": {"r²SCAN+rVV10": {"highest_filled": -5.49, "lowest_empty": -2.46}, "HSE06-D3(BJ)": {"highest_filled": -5.95, "lowest_empty": -2.09}}, "dipole_e_Å": 2.02, "positions_Å": "F29 7.84 4.01 14.79; F56 10.27 4.72 14.20; F62 8.35 6.51 14.00; Hf96 6.41 2.64 15.19; Hf98 9.17 5.39 15.90; O103 9.47 7.42 16.24; C104 10.22 8.02 17.10; C105 9.75 9.33 17.61; C106 11.40 7.47 17.59; C107 11.88 6.22 17.20; C108 13.20 5.75 17.71; O109 11.23 5.43 16.43; H110 10.50 9.82 18.22; H111 8.84 9.16 18.20; H112 9.44 9.98 16.79; H113 12.01 8.07 18.25; H114 13.29 4.67 17.62; H115 13.34 6.06 18.75; H116 14.01 6.21 17.13; O117 7.14 5.72 16.44; C118 6.40 6.09 17.39; C119 6.30 7.54 17.71; C120 5.63 5.17 18.15; C121 5.55 3.82 17.98; C122 4.63 2.97 18.78; O123 6.25 3.16 17.08; H124 6.37 7.70 18.79; H125 5.33 7.90 17.37; H126 7.07 8.10 17.19; H127 5.00 5.60 18.92; H128 4.16 3.53 19.58; H129 5.18 2.12 19.20; H130 3.86 2.56 18.12; O131 9.49 3.43 16.63; C132 9.97 2.95 17.72; C133 10.43 1.53 17.68; C134 10.06 3.67 18.91; C135 9.53 4.96 19.03; C136 9.46 5.64 20.36; O137 9.05 5.62 18.05; H138 9.64 0.90 17.26; H139 10.72 1.17 18.66; H140 11.28 1.44 17.00; H141 10.45 3.18 19.79; H142 9.85 5.02 21.17; H143 8.42 5.91 20.57; H144 10.03 6.57 20.30"}, {"state": "Hacac", "formula": "C₅H₈O₂", "bonded_neighbours_Å": {"H1": "O8 1.03"}, "bader_charges_e": {"H1": 0.65, "O8": -1.2}}, {"state": "HF", "formula": "HF", "bonded_neighbours_Å": {"H1": "F2 0.92"}, "bader_charges_e": {"H1": 0.72, "F2": -0.72}}, {"state": "the surface without its Hf atom and 4 F", "formula": "Hf₂₀F₈₀", "other_starts_relaxed_by_dft_lie_higher_by_eV": [0.06, 0.06, 0.12, 0.28], "bonded_neighbours_Å": {"F39": "Hf86 2.06, Hf93 2.19", "F60": "Hf91 1.89", "Hf86": "F40 1.87, F39 2.06, F75 2.07, F38 2.09, F29 2.10, F41 2.11, F4 2.19", "Hf85": "F17 2.03, F23 2.03, F69 2.04, F49 2.05, F10 2.07, F77 2.08, F63 2.14", "Hf91": "F60 1.89, F30 1.95, F72 2.06, F28 2.10, F66 2.12, F59 2.15, F26 2.18", "F54": "Hf88 1.89", "F77": "Hf85 2.08, Hf99 2.17", "Hf88": "F34 1.89, F54 1.89, F79 2.11, F19 2.13, F64 2.19, F72 2.19, F8 2.30"}, "gap_eV": {"r²SCAN+rVV10": 6.17, "HSE06-D3(BJ)": 7.77}, "dipole_e_Å": 0.2, "positions_Å": "F39 10.83 -3.71 14.05; F54 17.35 -6.09 15.37; F60 8.37 -4.95 13.74; F77 12.93 -8.37 13.70; Hf85 11.38 -7.84 12.42; Hf86 11.46 -1.85 14.67; Hf88 15.67 -5.58 14.66; Hf91 7.07 -4.49 12.45"}, {"state": "HfF(acac)₃", "formula": "HfC₁₅H₂₁O₆F", "bonded_neighbours_Å": {"Hf1": "F2 1.92, O37 2.12, O23 2.13, O9 2.13, O3 2.17, O31 2.17, O17 2.17"}, "bader_charges_e": {"Hf1": 2.8, "F2": -0.72, "O3": -1.25, "O9": -1.24, "O17": -1.25, "O23": -1.24, "O31": -1.25, "O37": -1.24}, "homo_lumo_gap_eV": {"r²SCAN+rVV10": 3.6, "HSE06-D3(BJ)": 4.42}, "positions_Å": "Hf1 10.85 9.88 10.93; F2 11.83 8.26 10.60; O3 9.52 10.48 12.54; C4 8.29 10.26 12.78; C5 7.68 11.11 13.86; C6 7.52 9.30 12.13; C7 8.06 8.43 11.17; C8 7.21 7.37 10.55; O9 9.27 8.47 10.79; H10 8.25 10.99 14.78; H11 6.63 10.87 14.04; H12 7.76 12.16 13.56; H13 6.48 9.18 12.41; H14 7.17 7.54 9.47; H15 6.20 7.35 10.95; H16 7.68 6.40 10.70; O17 11.45 11.95 11.21; C18 11.90 12.60 12.21; C19 11.91 14.09 12.06; C20 12.37 12.01 13.38; C21 12.45 10.63 13.55; C22 13.02 10.04 14.80; O23 12.06 9.78 12.67; H24 12.35 14.60 12.91; H25 10.88 14.44 11.93; H26 12.45 14.36 11.15; H27 12.74 12.65 14.17; H28 13.38 10.80 15.49; H29 13.83 9.36 14.54; H30 12.25 9.44 15.29; O31 9.31 10.92 9.80; C32 9.34 11.73 8.82; C33 8.06 12.45 8.54; C34 10.47 11.94 8.03; C35 11.66 11.24 8.21; C36 12.82 11.47 7.29; O37 11.84 10.38 9.12; H38 7.26 11.72 8.38; H39 8.13 13.10 7.67; H40 7.78 13.04 9.41; H41 10.39 12.64 7.21; H42 13.11 10.51 6.84; H43 13.67 11.81 7.87; H44 12.60 12.19 6.50"}, {"state": "HfF₄", "formula": "HfF₄", "bonded_neighbours_Å": {"Hf1": "F5 1.89, F2 1.89, F4 1.89, F3 1.89"}, "bader_charges_e": {"Hf1": 2.78, "F5": -0.69}}, {"state": "Sn(acac)₂", "formula": "SnC₁₀H₁₄O₄", "bonded_neighbours_Å": {"Sn1": "O8 2.15, O22 2.15, O2 2.26, O16 2.26"}, "bader_charges_e": {"Sn1": 1.45, "O22": -1.25}}, {"state": "SnF(acac)", "formula": "SnC₅H₇O₂F", "bonded_neighbours_Å": {"Sn1": "F2 1.96, O9 2.13, O3 2.13"}, "bader_charges_e": {"Sn1": 1.44, "F2": -0.76, "O9": -1.25}}]}, "notes_on_the_results": {"doubts": ["In the surface with 3 acac on its Hf atom and 3 F fewer the ligands come within 2.8 Å of their periodic images, so its energy is that of a crowded layer.", "In the surface with 3 acac on its Hf atom and 3 F fewer, 9 atoms that lay over 6 Å from the site have moved by over 0.9 Å, so its energy includes a wider rearrangement, and may depend on the cell."]}, "run_times": ["r²SCAN+rVV10 relaxation in our DFT code, with the learned potential PET-MAD choosing the steps, 22 runs (100 to 144 atoms): 50 to 429 s each on 16 vCPUs (AMD EPYC, Intel Xeon).", "r²SCAN+rVV10 single point in our DFT code, with a search for lower electronic states, 22 runs (100 to 144 atoms): 89 to 973 s each on 16 vCPUs (AMD EPYC, Intel Xeon).", "search for low forms with the learned potential PET-MAD and D3(BJ), 9 runs (100 to 144 atoms): 1,442 to 7,773 s each on 16 vCPUs (AMD EPYC, Intel Xeon).", "search for low forms with the learned potential PET-MAD and D3(BJ) (105 atoms): 1,984 s on 32 vCPUs (AMD EPYC).", "rev-vdW-DF2 single point in our DFT code, with a search for lower electronic states, 5 runs (100 to 144 atoms): 50 to 147 s each on 16 vCPUs (AMD EPYC, AMD EPYC 9755, Intel Xeon).", "RPBE single point in our DFT code, with a search for lower electronic states, 5 runs (100 to 144 atoms): 32 to 109 s each on 16 vCPUs (AMD EPYC, Intel Xeon).", "HSE06-D3(BJ) single point in our DFT code, with a search for lower electronic states (105 atoms): 20 s on one H200.", "ωB97M-V single point in our DFT code, with a search for lower electronic states (105 atoms): 47 s on one H200.", "HSE06-D3(BJ) single point in our DFT code, with a search for lower electronic states, 4 runs (100 to 144 atoms): 699 to 877 s each on 16 vCPUs (Intel Xeon).", "ωB97M-V single point in our DFT code, with a search for lower electronic states, 4 runs (100 to 144 atoms): 2,511 to 5,285 s each on 16 vCPUs (AMD EPYC, Intel Xeon).", "search for a molecule's low forms with the learned potential OrbMol-v2, 6 runs (2 to 44 atoms): 16 to 932 s each on 8 vCPUs (AMD EPYC, Intel Xeon).", "r²SCAN+rVV10 relaxation of a molecule in our DFT code, with the learned potential OrbMol-v2 choosing the steps, 6 runs (2 to 44 atoms): 12 to 823 s each on 16 vCPUs (AMD EPYC).", "r²SCAN+rVV10 single point of a molecule in our DFT code, with a search for lower electronic states, 4 runs (2 to 16 atoms): 32 to 57 s each on 8 vCPUs (AMD EPYC).", "rev-vdW-DF2 single point of a molecule in our DFT code, with a search for lower electronic states, 4 runs (2 to 16 atoms): 18 to 34 s each on 8 vCPUs (AMD EPYC).", "RPBE single point of a molecule in our DFT code, with a search for lower electronic states, 4 runs (2 to 16 atoms): 9 to 20 s each on 8 vCPUs (AMD EPYC).", "HSE06-D3(BJ) single point of a molecule in our DFT code, with a search for lower electronic states, 4 runs (5 to 29 atoms): 11 to 19 s each on one H200.", "ωB97M-V single point of a molecule in our DFT code, with a search for lower electronic states, 4 runs (15 to 44 atoms): 21 to 35 s each on one H200.", "HSE06-D3(BJ) single point of a molecule in our DFT code, with a search for lower electronic states (2 atoms): 19 s on 8 vCPUs (AMD EPYC).", "ωB97M-V single point of a molecule in our DFT code, with a search for lower electronic states (2 atoms): 66 s on 8 vCPUs (AMD EPYC).", "r²SCAN+rVV10 single point of a molecule in our DFT code, with a search for lower electronic states, 2 runs (29 to 44 atoms): 47 to 96 s each on 16 vCPUs (AMD EPYC).", "rev-vdW-DF2 single point of a molecule in our DFT code, with a search for lower electronic states, 2 runs (29 to 44 atoms): 32 to 54 s each on 16 vCPUs (AMD EPYC).", "RPBE single point of a molecule in our DFT code, with a search for lower electronic states, 2 runs (29 to 44 atoms): 17 to 41 s each on 16 vCPUs (AMD EPYC).", "HSE06-D3(BJ) single point of a molecule in our DFT code, with a search for lower electronic states (44 atoms): 18 s on one H100.", "ωB97M-V single point of a molecule in our DFT code, with a search for lower electronic states (5 atoms): 17 s on one H100."]}